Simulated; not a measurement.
{"formula": "Mg3WRh4", "space_group": "P4/mmm", "property": "plasma frequency and Fermi velocity", "method": {"name": "r²SCAN", "program": "The DFT code and BoltzTraP2 26.3.1", "known_error": "In our tests on 28 metals, its plasma frequencies missed the measured ones by 13% in the median and were mostly too high, most of all in the magnets Fe and FeSn, at 1.7 and 2.6 times the measured."}, "notes": ["BoltzTraP2 interpolated the bands from 408 irreducible k-points. The sums over the Fermi surface are at 300 K, without spin–orbit coupling. The plasma frequency is Drude's, unscreened. All electrons are taken to have one mean free path λ, which isn't calculated. Correlations that make electrons heavier are left out."], "caution": "The crystal's structure or ground state is in some doubt; see the notes after the results.", "values": {"plasma_frequency_eV": 4.98, "rms_fermi_velocity_1e5_m_per_s": 5.12, "resistivity_times_mean_free_path_1e-16_ohm_m2": 10.7, "lowest_plasma_frequency_eV": 2.58, "highest_plasma_frequency_eV": 5.82, "resistivity_times_mean_free_path_along_best_axis_1e-16_ohm_m2": 7.94, "resistivity_times_mean_free_path_along_worst_axis_1e-16_ohm_m2": 36.9}, "structure": {"cell": {"a": 3.009, "c": 12.941}, "sites": [["Mg", "1a", 0, 0, 0], ["Mg", "2g", 0, 0, 0.2419], ["W", "1b", 0, 0, 0.5], ["Rh", "2h", 0.5, 0.5, 0.1223], ["Rh", "2h", 0.5, 0.5, 0.3735]], "relaxed_in": "r²SCAN", "starting_structure": "a calculated one from the Alexandria database"}, "ground_state": {"method": "r²SCAN", "program": "dft", "energy_above_hull_meV_per_atom": 99, "magnetic_order": "none"}, "notes_on_the_results": {"notes": ["The plasma frequency is 5.82 eV in the ab plane and 2.58 along c, with a root mean square of 4.98. On their own k-mesh, these sums have 0.53 states per eV and atom at the Fermi level.", "The resistivity times λ is 7.94 × 10⁻¹⁶ Ω m² in the ab plane and 36.9 along c, with a harmonic mean of 10.7.", "The remaining notes are on the crystal's structure and ground state.", "Another structure of this formula, one built by analogy with a form of Mg₃Rh₄As, in space group I4/mmm, lies 90 meV per atom below the crystal."]}, "run_times": {"this_property": ["r²SCAN single point with band energies, 2 runs (8 atoms, 507 k-points): 23 s (bands at 84 k-points) and 32 s (bands at 180 k-points) on 4 vCPUs (Intel Xeon).", "r²SCAN single point with band energies, 3 runs (8 atoms, 507 k-points): from 9 s (bands at 320 k-points) to 11 s (bands at 408 k-points) on 16 vCPUs (Intel Xeon), summing to 29 s.", "BoltzTraP2, band interpolation and Boltzmann transport, 3 runs (8 atoms): from 6 s (9 bands, 84 irreducible k-points) to 11 s (10 bands, 408 irreducible k-points) on 4 vCPUs, summing to 24 s.", "Together these used 13 vCPU-minutes."]}}